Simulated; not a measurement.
{"formula": "NaTmGeO4", "space_group": "Pnma", "property": "phonon spectrum", "method": {"name": "harmonic phonons by finite displacements in r²SCAN", "program": "Our DFT code for the forces and phonopy 4.13 for the interpolation, with our own scripts for the force constants and sums", "known_error": "In our tests of r²SCAN on insulators without moments, the highest optical frequency at Γ, without any longitudinal shift, was typically 1.3% from the measured one (91 crystals) and the entropy at 298 K 1.2% (62), with nine in ten within about 6 and 4%, but one soft polar mode was 30% too low."}, "notes": ["The force constants are from frozen waves at 12 distinct wavevectors, on a superlattice that is at least 12 Å across.", "The LO–TO splitting is from Born charges and ε∞ found by perturbation theory in our DFT code with r²SCAN.", "The optical frequencies at Γ are without the shift of the longitudinal modes.", "The sums over the modes are given whether or not the crystal survives to each temperature, and leave out anharmonicity and thermal expansion.", "The sums also lack the part of the 4f electrons that are held in the core.", "An instability between the calculated wavevectors could be missed, as could a weak one to a uniform strain.", "The Debye temperature is that of a Debye spectrum with the same mean frequency, and can lie far from the usual one, which rests on the sound waves.", "The dispersion's lines are in the reciprocal axes of the conventional cell, and run from Γ up to the wave that doubles the primitive cell. A point with * is interpolated, which is least sure for the lowest branches, and can make a real mode imaginary. At ζ = 0 the longitudinal modes have their shift for that direction.", "Wavevectors q are in the reciprocal axes of the conventional cell.", "Our tests of these vibrations against measurement had no crystal with a partly filled 4f shell in the core.", "The remaining notes are on the crystal's structure and ground state.", "Tm is calculated as trivalent, with its 4f electrons held in the core, so their moment and levels are left out. Its PAW file is pslibrary's, regenerated with an added f projector that was set by agreement with VASP.", "Tm's empty 4f level may really lie below the conduction band, and narrow the gap.", "The gap in r²SCAN is usually too narrow, unless a real 4f level lies inside it."], "values": {"has_imaginary_modes": false, "highest_frequency_cm-1": 864, "optical_frequencies_at_gamma_cm-1": [63, 70, 86, 106, 110, 112, 112, 117, 124, 126, 136, 139, 140, 154, 159, 161, 167, 168, 171, 176, 178, 184, 190, 201, 201, 202, 211, 215, 218, 228, 234, 245, 256, 258, 260, 260, 276, 287, 289, 292, 296, 300, 301, 308, 316, 321, 322, 370, 375, 379, 379, 386, 392, 402, 416, 417, 417, 426, 428, 434, 451, 466, 471, 523, 551, 650, 650, 651, 651, 711, 716, 735, 736, 766, 773, 782, 785, 794, 797, 807, 848], "highest_longitudinal_frequency_at_gamma_cm-1": 864, "frequencies_at_zone_boundary_cm-1": {"q = (1/2, 0, 0)": [42, 42, 44, 44, 82, 82, 95, 95, 113, 113, 120, 120, 128, 128, 144, 144, 150, 150, 169, 169, 174, 174, 176, 176, 181, 181, 207, 207, 209, 209, 212, 212, 235, 235, 255, 255, 258, 258, 274, 274, 285, 285, 293, 293, 311, 311, 315, 315, 321, 321, 373, 373, 380, 380, 402, 402, 408, 408, 429, 429, 429, 429, 445, 445, 469, 469, 551, 551, 650, 650, 651, 651, 713, 713, 742, 742, 777, 777, 790, 790, 801, 801, 848, 848], "q = (0, 1/2, 0)": [73, 73, 74, 74, 88, 88, 102, 102, 113, 113, 121, 121, 139, 139, 149, 149, 150, 150, 162, 162, 163, 163, 169, 169, 204, 204, 210, 210, 215, 215, 235, 235, 239, 239, 240, 240, 255, 255, 262, 262, 284, 284, 285, 285, 293, 293, 308, 308, 354, 354, 358, 358, 388, 388, 389, 389, 413, 413, 422, 422, 428, 428, 452, 452, 498, 498, 509, 509, 676, 676, 685, 685, 718, 718, 740, 740, 770, 770, 783, 783, 795, 795, 820, 820], "q = (0, 0, 1/2)": [78, 78, 83, 83, 83, 83, 95, 95, 103, 103, 106, 106, 128, 128, 144, 144, 155, 155, 158, 158, 167, 167, 178, 178, 186, 186, 209, 209, 213, 213, 217, 217, 224, 224, 241, 241, 242, 242, 286, 286, 290, 290, 290, 290, 301, 301, 305, 305, 323, 323, 359, 359, 375, 375, 396, 396, 406, 406, 411, 411, 426, 426, 459, 459, 507, 507, 540, 540, 650, 650, 651, 651, 714, 714, 733, 733, 768, 768, 782, 782, 825, 825, 832, 832], "q = (1/2, 0, 1/2)": [78, 78, 81, 81, 82, 82, 89, 89, 95, 95, 121, 121, 130, 130, 145, 145, 157, 157, 157, 157, 163, 163, 175, 175, 188, 188, 201, 201, 217, 217, 221, 221, 222, 222, 242, 242, 243, 243, 285, 285, 286, 286, 293, 293, 298, 298, 305, 305, 323, 323, 359, 359, 378, 378, 395, 395, 407, 407, 411, 411, 426, 426, 458, 458, 506, 506, 541, 541, 650, 650, 651, 651, 719, 719, 726, 726, 773, 773, 777, 777, 823, 823, 835, 835], "q = (1/2, 1/2, 0)": [80, 80, 80, 80, 84, 84, 84, 84, 125, 125, 125, 125, 143, 143, 143, 143, 154, 154, 154, 154, 165, 165, 165, 165, 206, 206, 206, 206, 228, 228, 228, 228, 240, 240, 240, 240, 258, 258, 258, 258, 283, 283, 283, 283, 301, 301, 301, 301, 355, 355, 355, 355, 388, 388, 388, 388, 420, 420, 420, 420, 437, 437, 437, 437, 505, 505, 505, 505, 680, 680, 680, 680, 723, 723, 723, 723, 782, 782, 782, 782, 808, 808, 808, 808], "q = (1/2, 1/2, 1/2)": [84, 84, 84, 84, 98, 98, 98, 98, 126, 126, 126, 126, 142, 142, 142, 142, 151, 151, 151, 151, 172, 172, 172, 172, 188, 188, 188, 188, 217, 217, 217, 217, 240, 240, 240, 240, 254, 254, 254, 254, 286, 286, 286, 286, 303, 303, 303, 303, 343, 343, 343, 343, 384, 384, 384, 384, 412, 412, 412, 412, 448, 448, 448, 448, 515, 515, 515, 515, 674, 674, 674, 674, 714, 714, 714, 714, 775, 775, 775, 775, 825, 825, 825, 825], "q = (0, 1/2, 1/2)": [89, 89, 90, 90, 96, 96, 106, 106, 117, 117, 125, 125, 136, 136, 137, 137, 152, 152, 155, 155, 168, 168, 177, 177, 185, 185, 193, 193, 211, 211, 224, 224, 230, 230, 245, 245, 251, 251, 261, 261, 285, 285, 289, 289, 297, 297, 308, 308, 342, 342, 344, 344, 383, 383, 386, 386, 406, 406, 416, 416, 435, 435, 462, 462, 505, 505, 521, 521, 674, 674, 675, 675, 705, 705, 725, 725, 769, 769, 781, 781, 822, 822, 827, 827]}, "dispersion_cm-1": {"(ζ, 0, 0)": {"ζ = 0": [0, 0, 0, 63, 70, 86, 107, 110, 112, 112, 117, 124, 126, 136, 139, 141, 154, 159, 161, 167, 171, 175, 176, 178, 184, 190, 201, 201, 202, 211, 215, 218, 228, 242, 245, 256, 258, 260, 261, 283, 287, 289, 292, 296, 300, 301, 316, 321, 322, 330, 370, 375, 379, 386, 392, 402, 416, 417, 417, 422, 428, 434, 442, 451, 466, 471, 550, 551, 650, 650, 651, 651, 711, 716, 735, 754, 766, 782, 785, 793, 794, 807, 848, 848], "ζ = 1/4*": [22, 23, 41, 57, 64, 89, 101, 112, 113, 114, 115, 121, 124, 133, 140, 143, 150, 157, 164, 169, 172, 175, 175, 179, 181, 185, 204, 204, 208, 210, 214, 215, 229, 240, 248, 257, 258, 260, 264, 284, 284, 287, 292, 295, 305, 305, 315, 321, 322, 325, 371, 376, 376, 384, 395, 404, 409, 413, 423, 426, 428, 433, 443, 449, 467, 471, 550, 551, 650, 650, 651, 651, 712, 715, 737, 749, 771, 780, 787, 792, 796, 805, 848, 848], "ζ = 1/2": [42, 42, 44, 44, 82, 82, 95, 95, 113, 113, 120, 120, 128, 128, 144, 144, 150, 150, 169, 169, 174, 174, 176, 176, 181, 181, 207, 207, 209, 209, 212, 212, 235, 235, 255, 255, 258, 258, 274, 274, 285, 285, 293, 293, 311, 311, 315, 315, 321, 321, 373, 373, 380, 380, 402, 402, 408, 408, 429, 429, 429, 429, 445, 445, 469, 469, 551, 551, 650, 650, 651, 651, 713, 713, 742, 742, 777, 777, 790, 790, 801, 801, 848, 848]}, "(0, ζ, 0)": {"ζ = 0": [0, 0, 0, 63, 70, 86, 107, 111, 112, 112, 117, 124, 126, 136, 139, 140, 159, 161, 167, 168, 170, 171, 176, 178, 184, 190, 201, 201, 202, 211, 215, 218, 228, 234, 245, 258, 260, 260, 265, 276, 287, 289, 292, 296, 300, 308, 308, 316, 321, 343, 370, 375, 379, 379, 386, 402, 416, 417, 417, 426, 428, 434, 451, 466, 468, 471, 523, 551, 650, 651, 651, 711, 716, 735, 736, 746, 766, 773, 782, 785, 794, 797, 807, 848], "ζ = 1/4*": [37, 40, 65, 78, 86, 90, 100, 103, 103, 118, 123, 125, 125, 138, 143, 151, 153, 158, 161, 164, 164, 173, 174, 178, 190, 193, 204, 208, 209, 219, 219, 222, 231, 234, 241, 253, 259, 266, 266, 270, 279, 287, 289, 290, 292, 306, 309, 311, 330, 348, 368, 377, 380, 387, 388, 388, 415, 415, 418, 419, 429, 442, 442, 461, 481, 482, 516, 535, 661, 662, 666, 704, 714, 730, 737, 744, 767, 772, 783, 784, 794, 796, 810, 837], "ζ = 1/2": [73, 73, 74, 74, 88, 88, 102, 102, 113, 113, 121, 121, 139, 139, 149, 149, 150, 150, 162, 162, 163, 163, 169, 169, 204, 204, 210, 210, 215, 215, 235, 235, 239, 239, 240, 240, 255, 255, 262, 262, 284, 284, 285, 285, 293, 293, 308, 308, 354, 354, 358, 358, 388, 388, 389, 389, 413, 413, 422, 422, 428, 428, 452, 452, 498, 498, 509, 509, 676, 676, 685, 685, 718, 718, 740, 740, 770, 770, 783, 783, 795, 795, 820, 820]}, "(0, 0, ζ)": {"ζ = 0": [0, 0, 0, 63, 70, 86, 107, 110, 112, 112, 117, 124, 126, 136, 139, 140, 154, 161, 164, 167, 168, 172, 176, 178, 184, 190, 201, 201, 202, 211, 215, 218, 228, 234, 256, 258, 260, 260, 263, 276, 289, 289, 296, 300, 301, 307, 308, 316, 321, 322, 370, 375, 379, 379, 386, 392, 416, 416, 417, 417, 426, 428, 434, 451, 471, 523, 540, 551, 650, 650, 651, 651, 711, 716, 736, 741, 766, 773, 785, 794, 797, 807, 823, 864], "ζ = 1/4": [44, 48, 71, 77, 82, 84, 99, 102, 105, 109, 114, 115, 123, 124, 139, 150, 158, 160, 162, 164, 172, 172, 173, 174, 176, 185, 204, 204, 212, 215, 216, 218, 219, 234, 248, 250, 251, 257, 272, 281, 282, 292, 295, 297, 304, 305, 307, 311, 318, 320, 364, 370, 375, 376, 395, 400, 404, 407, 412, 416, 420, 432, 445, 459, 488, 519, 539, 548, 650, 650, 651, 651, 712, 716, 731, 739, 766, 771, 783, 787, 809, 817, 826, 853], "ζ = 1/2": [78, 78, 83, 83, 83, 83, 95, 95, 103, 103, 106, 106, 128, 128, 144, 144, 155, 155, 158, 158, 167, 167, 178, 178, 186, 186, 209, 209, 213, 213, 217, 217, 224, 224, 241, 241, 242, 242, 286, 286, 290, 290, 290, 290, 301, 301, 305, 305, 323, 323, 359, 359, 375, 375, 396, 396, 406, 406, 411, 411, 426, 426, 459, 459, 507, 507, 540, 540, 650, 650, 651, 651, 714, 714, 733, 733, 768, 768, 782, 782, 825, 825, 832, 832]}}, "density_of_states": {"bin_width_cm-1": 50, "percent_of_modes": [1, 8, 11, 12, 12, 11, 6, 7, 8, 2, 4, 0, 0, 5, 5, 5, 4, 0]}, "mean_frequency_cm-1": 350, "mean_frequency_by_element_cm-1": {"Na": 207, "Tm": 139, "Ge": 301, "O": 450}, "debye_temperature_of_the_mean_frequency_K": 671, "widest_gap_cm-1": 99, "branch_groups": [{"branches": 68, "range_cm-1": [0, 551], "kinetic_energy_percent": {"O": 50, "Na": 18, "Tm": 18, "Ge": 15}}, {"branches": 8, "range_cm-1": [650, 754], "kinetic_energy_percent": {"O": 86, "Ge": 13}}, {"branches": 8, "range_cm-1": [766, 864], "kinetic_energy_percent": {"O": 89, "Ge": 11}}], "zero_point_energy_meV_per_atom": 65.0, "vibrational_free_energy_meV_per_atom": {"50 K": 65, "100 K": 63, "200 K": 53, "298 K": 35, "600 K": -56, "1000 K": -231}, "vibrational_entropy_J_per_K_mol_atoms": {"50 K": 1.4, "100 K": 5.4, "200 K": 13.9, "298 K": 20.9, "600 K": 35.9, "1000 K": 48.0}, "isochoric_heat_capacity_J_per_K_mol_atoms": {"50 K": 3.2, "100 K": 8.8, "200 K": 15.7, "298 K": 19.2, "600 K": 23.1, "1000 K": 24.2}, "isochoric_specific_heat_at_298_K_J_per_g_K": 0.41, "mean_on_site_force_constant_N_per_m": {"Na": 64, "Tm": 253, "Ge": 596, "O": 235}, "rms_displacement_along_one_axis_at_298_K_Å": {"Na": 0.108, "Tm": 0.067, "Ge": 0.068, "O": 0.086}, "rms_displacement_along_one_axis_at_0_K_Å": {"Na": 0.063, "Tm": 0.03, "Ge": 0.035, "O": 0.057}, "rms_displacement_by_axis_at_298_K_Å": {"Na": {"a": 0.119, "b": 0.106, "c": 0.098}, "Tm": {"a": 0.064, "b": 0.068, "c": 0.068}, "Ge": {"a": 0.065, "b": 0.073, "c": 0.065}, "O": {"a": 0.085, "b": 0.09, "c": 0.083}}}, "structure": {"cell": {"a": 11.272, "b": 6.344, "c": 5.231}, "sites": [["Na", "4a", 0, 0, 0], ["Tm", "4c", 0.2233, 0.25, 0.4951], ["Ge", "4c", 0.4022, 0.25, 0.0535], ["O", "4c", 0.0468, 0.25, 0.3279], ["O", "4c", 0.3888, 0.25, 0.7248], ["O", "8d", 0.1752, 0.5402, 0.7091]], "relaxed_in": "r²SCAN", "starting_structure": "a calculated one from the Materials Project"}, "ground_state": {"method": "r²SCAN", "program": "our DFT code", "energy_above_hull_meV_per_atom": 0, "magnetic_order_without_4f_moments": "none"}, "notes_on_the_results": {"notes": ["The zone's boundary is listed only where a wave doubles the cell. The softest mode there has 59% of its kinetic energy on Tm, 20% on Ge and 16% on O, and moves the atoms mostly along b."]}, "run_times": {"this_property": ["Our DFT code, r²SCAN single point (28 atoms, 32 k-points): 23 s on 4 vCPUs (AMD EPYC).", "Our DFT code, r²SCAN single point, 162 runs: from 10 s (28 atoms, 32 k-points) to 2.3 min (112 atoms, 8 k-points) on 16 vCPUs, summing to 84 min.", "Our DFT code, r²SCAN DFPT permittivity and Born charges with their ground state (28 atoms, 24 k-points, 96-point k-mesh for the field's response in a reduced basis): 3.9 min on 16 vCPUs (AMD EPYC).", "phonopy, phonon spectrum and thermal properties from given force constants (28 atoms): 4 s on 4 vCPUs (AMD EPYC).", "phonopy, phonon density of states from given force constants (28 atoms): 2 s on 4 vCPUs (AMD EPYC).", "phonopy, phonon dispersion from given force constants (28 atoms): 2 s on 4 vCPUs (AMD EPYC).", "Together these used 24 vCPU-hours."]}}